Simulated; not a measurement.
{"formula": "Ba2MgMoO6", "space_group": "Fm-3m", "property": "Seebeck coefficient against doping and temperature", "of": {"carriers": "electrons"}, "method": {"name": "Boltzmann equation at a constant relaxation time, on HSE06's bands with spin–orbit coupling, as our own script fitted them to its levels and r²SCAN's", "program": "The DFT code and BoltzTraP2 26.3.1"}, "notes": ["BoltzTraP2 interpolated the bands from 59 k-points that symmetry leaves distinct, and misses further points near the edges by about 1 meV.", "Each mass is that of one parabolic band with as many electrons and the same conductivity or Seebeck coefficient.", "While one sign of carrier conducts, the coefficient depends on how the relaxation time changes with energy, and not on its length. The second set of values has scattering in proportion to the density of states, which in doped crystals missed measurements by more, nearly always falling short, and sometimes had the wrong sign.", "Doping only moves the Fermi level in the static crystal's bands, which is crude at 10²¹ per cm³. Phonon drag and polarons are left out, and whether the crystal can be so doped or so heated isn't calculated.", "The remaining notes are on the crystal's structure and ground state.", "The gap in r²SCAN is typically 20 to 30% too narrow, by our tests."], "caution": "Some of these results are doubtful; see the notes after them.", "structure": {"cell": {"a": 8.098}, "sites": [["Ba", "8c", 0.25, 0.25, 0.25], ["Mg", "4a", 0, 0, 0], ["Mo", "4b", 0.5, 0.5, 0.5], ["O", "24e", 0.2618, 0, 0]], "relaxed_in": "r²SCAN", "starting_structure": "a calculated one from the Materials Cloud three-dimensional crystals database, as copied in the data set Massive Atomic Diversity"}, "values": {"net_doping_per_cm3": [1e+18, 1e+19, 1e+20, 1e+21], "seebeck_coefficient_microvolt_per_K": {"300 K": [-621, -423, -231, -80], "600 K": [-712, -514, -318, -139], "900 K": [-760, -562, -364, -174]}, "seebeck_coefficient_with_scattering_by_density_of_states_microvolt_per_K": {"300 K": [-568, -370, -183, -46], "600 K": [-656, -458, -263, -89], "900 K": [-705, -507, -310, -122]}, "conductivity_over_relaxation_time_1e18_per_ohm_m_s": {"300 K": [0.024, 0.24, 2.4, 22], "600 K": [0.022, 0.22, 2.2, 21], "900 K": [0.02, 0.2, 2.0, 18]}, "fermi_level_above_the_conduction_band_bottom_eV": {"300 K": [-0.12, -0.06, 0.0, 0.12], "600 K": [-0.3, -0.18, -0.06, 0.1], "900 K": [-0.5, -0.33, -0.14, 0.06]}, "conductivity_mass_in_electron_masses": {"300 K": [1.2, 1.2, 1.2, 1.3], "600 K": [1.3, 1.3, 1.3, 1.4], "900 K": [1.4, 1.4, 1.4, 1.6]}, "seebeck_mass_in_electron_masses": {"300 K": [2.7, 2.7, 2.7, 2.8], "600 K": [2.7, 2.7, 2.7, 2.7], "900 K": [2.6, 2.6, 2.6, 2.6]}, "highest_power_factor_over_relaxation_time_1e10_W_per_m_K2_s": {"300 K": 16, "600 K": 40, "900 K": 55}, "doping_at_that_power_factor_per_cm3": {"300 K": 4e+20, "600 K": 9e+20, "900 K": 1e+21}, "seebeck_coefficient_at_that_power_factor_microvolt_per_K": {"300 K": -138, "600 K": -150, "900 K": -174}, "gap_of_these_bands_eV": 3.45}, "ground_state": {"method": "r²SCAN", "program": "dft", "energy_above_hull_meV_per_atom": 0, "magnetic_order": "none"}, "notes_on_the_results": {"notes": ["The bands are r²SCAN's, corrected by a fit to HSE06's own levels at 52 k-points. Near the edges the fit misses a point that is left out of it by about 1 meV, on average.", "The bands have a gap of 3.45 eV, against a gap of 2.49 eV in r²SCAN with spin–orbit coupling.", "Within 0.3 eV of their bottom, the conduction bands have minima at X (3 valleys). Valleys with a barrier of under 15 meV between them count as one.", "The highest power factor is sought among the dopings of 10¹⁷ to 10²¹ per cm³ that give the coefficient the carriers' own sign, and leave the Fermi level within 0.5 eV of the gap. At 900 K it is still rising at one of those limits."], "on_the_method": {"known_error": "In our only tests with gaps over 1 eV in r²SCAN, on three oxides and TiCoSb, whose gaps reach 2.2 eV, it fell short of all 14 measured coefficients, typically by a third."}}, "run_times": {"this_property": ["r²SCAN+SOC single point with band energies, 2 runs (10 atoms, 4×4×4 k-mesh): 13 s (bands at 20 k-points) and 13 s (bands at 4 k-points) on 4 vCPUs (AMD EPYC).", "r²SCAN+SOC single point with band energies (10 atoms, 4×4×4 k-mesh, bands at 71 k-points): 14 s on 16 vCPUs (AMD EPYC).", "Gaussian-process model of a hybrid's correction to the bands, 3 runs: 1 to 2 s each on 4 vCPUs (Intel Xeon), summing to 5 s.", "HSE06+SOC single point with band energies, 2 runs (10 atoms, 3×3×3 k-mesh, light settings): 54 s (bands at 20 k-points) and 64 s (bands at 28 k-points) on 16 vCPUs (AMD EPYC).", "BoltzTraP2, band interpolation and Boltzmann transport (10 atoms, 10 bands, 59 irreducible k-points): 9 s on 4 vCPUs (Intel Xeon).", "BoltzTraP2, band interpolation and search for valleys (10 atoms, 10 bands, 59 irreducible k-points): 4 s on 4 vCPUs (Intel Xeon).", "Together these used 38 vCPU-minutes."]}}